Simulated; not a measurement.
{"formula": "CaAgBi", "space_group": "P6_3mc", "property": "point defect", "of": {"defect": "Sn on Bi's site"}, "method": {"name": "r²SCAN+rVV10 supercell at one k-point, searched from several starting structures in PBEsol, corrected for its size, and set against HSE06's band edges", "program": "VASP 6.6.1, with our DFT code for the band edges and the permittivity, and pydefect 0.10.1 for the correction", "known_error": "Twenty-four acceptors' levels were 0.26 eV from measured ones on average, and mostly too deep; formation energies were 0.5 eV off for Schottky and Frenkel pairs, nearly all in halides, and a like calculation of neutral oxygen vacancies was 0.8 eV off; those tests had no host whose gap r²SCAN closes."}, "notes": ["Charges from +1 to −1 were calculated, in a supercell of 48 atoms whose images lie 9.7 Å apart. There, at one mean-value k-point, away from Γ, VASP relaxed eight defect structures with PBEsol, and then, with r²SCAN+rVV10, the best at each charge that the defect held. A relaxation stops, often at its first step in the second functional, once it is predicted to gain under 4 meV more in the first or 8 meV in the second, and that gain is counted. One that runs out of steps may have up to 50 meV left. The size correction (after Kumagai and Oba) uses a static permittivity of 27 to 34 by axis, from our DFT code's perturbation theory with r²SCAN. That functional gives this crystal a direct gap of only 0.12 eV, so the permittivity is a rough one, from a coarse k-mesh that avoids the points of high symmetry."], "caution": "Some of these results are doubtful; see the notes after them.", "structure": {"cell": {"a": 4.826, "c": 7.761}, "sites": [["Ca", "2a", 0, 0, 0], ["Ag", "2b", "1/3", "2/3", 0.1828], ["Bi", "2b", "1/3", "2/3", 0.7842]], "relaxed_in": "r²SCAN+rVV10", "starting_structure": "a calculated one from the Materials Project"}, "values": {"host_band_gap_eV": 0.13, "stable_charges": [0, -1], "transition_levels": [{"charges": "0/-1", "above_valence_band_eV": 0.0, "below_conduction_band_eV": 0.12, "kind": "shallow acceptor"}], "formation_energy_with_fermi_level_at_valence_band_top_eV": {"0": -0.24, "-1": -0.24}, "formation_energy_with_fermi_level_in_mid_gap_eV": -0.3, "growth_for_these_energies": {"favours_the_defect": "most", "chemical_potentials_from_elements_at_0_K_eV": {"Sn": 0.0, "Bi": -0.23}, "in_equilibrium_with": ["solid CaAgSn (structure by analogy)"]}}, "ground_state": {"method": "r²SCAN+rVV10", "program": "our DFT code", "energy_above_hull_meV_per_atom": 0, "magnetic_order": "none"}, "notes_on_the_results": {"notes": ["Its formation energy is below zero at every Fermi level, so either the crystal takes up this defect in bulk, or a competing phase that would limit it isn't listed.", "Aligned by the mean electrostatic potential, HSE06's valence-band top lies 0.10 eV below r²SCAN+rVV10's, and its conduction-band bottom 0.06 eV below r²SCAN+rVV10's, whose gap is 0.09 eV with the supercell's settings. Spin–orbit coupling is left out, and may narrow that gap by up to about 1 eV. Unless it is said below, a deep level stays put while those edges move, so its depth changes by that edge's shift.", "The level (0/−1) is shallow: no deeper state of its hole was found by a search that began in PBEsol, and a hydrogen-like model with a calculated band mass of 0.26 free-electron masses binds it by under 0.01 eV.", "At a charge of −1, it has 4 Ag at 2.76 to 2.92 Å and 6 Ca at 3.19 to 3.51 Å, where Bi had 4 Ag at 2.90 to 3.09 Å and 6 Ca at 3.25 to 3.55 Å.", "With so narrow a gap in r²SCAN the bands are far from parabolic, so the band mass is rough, and so is a shallow level's depth. Only the nearest neighbours are listed, so longer bonds may be left out.", "The remaining notes are on the crystal's structure and ground state.", "In r²SCAN+rVV10, a gap as narrow as this crystal's is often half the real one, or less.", "Spin–orbit coupling takes the ground state's density of states at the Fermi level from 0.00 to 0.04 per eV per atom."]}, "run_times": {"this_property": ["Our DFT code, r²SCAN single point, 2 runs (6 atoms): 6 s (75 k-points) and 9 s (320 k-points) on 4 vCPUs (AMD EPYC).", "Our DFT code, r²SCAN single point with band energies, 6 runs (6 atoms): from 9 s (196 k-points, bands at 3 k-points) to 20 s (196 k-points, bands at 88 k-points) on 4 vCPUs (AMD EPYC), summing to 73 s.", "Our DFT code, HSE06 single point with band energies, 4 runs (6 atoms, 144 k-points): from 43 s (bands at 2 k-points) to 2.6 min (bands at 13 k-points) on 16 vCPUs (AMD EPYC), summing to 8.4 min.", "Our DFT code, r²SCAN DFPT permittivity and Born charges with their ground state (6 atoms, 75 k-points): 3.6 min on 4 vCPUs (AMD EPYC).", "Our DFT code, r²SCAN DFPT Γ-point phonons with their ground state (6 atoms, 75 k-points): 12 min on 4 vCPUs (AMD EPYC).", "pydefect, finite-size charge corrections, 8 runs: 2 to 3 s each on 4 vCPUs (AMD EPYC), summing to 21 s.", "Its runs, timed or not, include those on the perfect crystal, and any on an element, but not those behind its hull of competing phases."]}}